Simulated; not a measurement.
{"material": "amorphous In₁₅Sb₅Se₈₀", "family": "infrared chalcogenide glasses", "design": {"base": "Se", "second": "Sb", "second_percent": 5, "third": "In", "third_percent": 15, "fourth": null, "fourth_percent": 0}, "nominal_atomic_percent": {"In": 15.0, "Sb": 5.0, "Se": 80.0}, "method": "One cell of this glass. A learned potential (a NEP) made a melt of about 100 atoms at 1400 K. The DFT code then cooled it on r²SCAN+rVV10's own forces, from 1200 to 300 K at 14 K/ps under 0.3 GPa, at Γ, with large-core PAW datasets, a cutoff of 300 eV, a smearing of 0.15 eV, steps of 10 fs and a loose convergence of the electrons. It then relaxed the atoms and the volume at 0 K, with its usual datasets. One cell's values scatter about the glass's. The load was chosen to bring six trial glasses near their measured densities when a learned potential cooled them. So fast a quench leaves more disorder than a real glass has, and the composition may really crystallise or unmix. The DFT code calculated the cells in r²SCAN+rVV10 at Γ, without spin. A cell counts as relaxed if no force is over 0.15 eV/Å. A learned potential proposes how the ions follow a strain or a field, and directions in which it slides are pinned. That can leave one cell's modulus a fifth too high. The moduli are Voigt's averages, an upper bound. Neighbours are counted within 0.4 Å of the sum of their covalent radii but not across four-membered rings, and their means are over the atoms. The mean bond length averages each kind of bond's median. The formation energy is from the elements' crystals, in the same build and at the same cutoff but on their own k-meshes, with no correction. The electrons' responses are plain r²SCAN's. ε∞ and the Born charges are by perturbation theory, on a shifted 2×2×2 mesh. The spectrum is the DFT code's, of independent electrons on a 2×2×2 mesh, with the empty bands raised by HSE06's shift. Tauc's line is fitted where α is 100,000 to 400,000 per cm. The index is at 1550 nm, from that spectrum alone. The index leaves out the defects' absorption, below the Tauc gap or under 0.25 eV in r²SCAN. From that cut up to the foot of the range of Tauc's fit, or to 0.2 eV above the cut if that is higher, ε₂ is capped by a curve of Tauc's form, (1 − cut/E)², which is scaled to meet the spectrum there, so that ε₂ falls to zero with no step. That shape is a choice. The cut, and the share of ε₂ that the cap keeps, are the whole glass's. A nearly gapless cell's index can be a fifth from the others'. In plain r²SCAN this cell's gap is 0.92 eV at Γ, but 0.79 eV on the spectrum's mesh, so a gap at Γ overstates its band gap.", "check_against_measurements": "None of these values has been checked against measurements.", "atoms_in_the_cell": {"In": 15, "Sb": 5, "Se": 80}, "density_g_per_cm3": 4.759, "youngs_modulus_gpa": null, "mean_coordination": 2.64, "mean_bond_length_angstrom": 2.531, "formation_energy_ev_per_atom": -0.18, "static_dielectric_constant": 13.104, "refractive_index": 2.789, "tauc_gap_ev": 1.346, "bulk_modulus_gpa": null, "shear_modulus_gpa": null, "electronic_dielectric_constant": 8.033, "hse06_gap_between_levels_at_gamma_ev": 1.414, "failures": [], "structure_relaxed_by_dft": {"cubic_cell_side_angstrom": 14.451, "positions_angstrom": {"In": [[12.478, 3.946, 5.619], [10.653, 7.228, 5.804], [12.465, 10.612, 10.589], [12.66, 11.058, 3.819], [1.588, 6.572, 12.042], [4.446, 7.908, 3.044], [9.838, 7.381, 9.838], [4.564, 9.362, 6.635], [12.344, 7.239, 2.085], [2.293, 10.985, 8.961], [3.923, 3.858, 7.369], [11.16, 13.533, 12.204], [11.928, 10.636, 0.411], [1.87, 11.143, 4.684], [14.009, 8.503, 6.786]], "Sb": [[4.793, 6.982, 9.831], [6.825, 5.892, 1.146], [11.767, 0.087, 8.814], [8.598, 4.381, 7.943], [6.102, 11.112, 3.213]], "Se": [[6.854, 2.283, 0.799], [2.024, 10.226, 12.329], [7.609, 2.593, 3.035], [13.104, 11.885, 12.87], [9.862, 4.514, 5.634], [10.481, 12.186, 10.05], [1.914, 3.681, 2.045], [8.64, 7.905, 7.502], [4.004, 1.213, 4.82], [13.151, 2.277, 7.673], [8.767, 2.826, 13.955], [10.33, 4.832, 9.702], [6.646, 4.748, 11.567], [0.206, 4.458, 12.491], [4.368, 0.439, 13.407], [8.631, 1.754, 8.177], [6.254, 13.364, 8.795], [6.305, 2.466, 11.193], [9.089, 5.601, 2.533], [14.123, 4.016, 1.697], [4.103, 14.309, 9.211], [13.632, 5.483, 3.541], [11.103, 12.326, 2.191], [8.64, 12.401, 4.851], [1.074, 8.597, 4.656], [11.833, 9.744, 5.972], [9.942, 7.718, 3.242], [7.901, 10.231, 7.922], [6.379, 13.113, 4.867], [0.992, 8.7, 8.912], [5.178, 5.214, 3.281], [4.812, 9.506, 9.24], [0.361, 8.662, 12.909], [9.285, 0.979, 3.166], [8.515, 1.788, 10.532], [0.458, 2.941, 9.062], [3.459, 4.102, 9.938], [12.636, 1.672, 4.369], [14.15, 13.845, 9.54], [2.658, 1.946, 13.088], [6.616, 11.248, 11.735], [0.795, 0.632, 12.437], [3.115, 12.769, 10.669], [12.754, 6.23, 7.06], [11.296, 2.034, 2.496], [5.356, 1.804, 6.692], [2.254, 6.272, 9.375], [7.327, 13.496, 10.834], [13.738, 9.468, 1.97], [3.449, 11.73, 6.649], [6.387, 8.374, 1.116], [6.728, 5.474, 5.059], [13.803, 4.638, 10.322], [1.922, 3.99, 5.725], [3.97, 9.412, 13.314], [14.087, 11.646, 8.713], [1.841, 1.629, 5.596], [12.201, 8.116, 10.327], [2.206, 0.151, 2.11], [0.011, 13.982, 1.51], [6.305, 12.067, 13.968], [5.282, 6.119, 6.841], [10.342, 8.625, 14.216], [3.015, 7.465, 5.599], [13.845, 1.061, 14.264], [9.287, 14.131, 13.883], [7.822, 7.797, 11.465], [11.947, 6.864, 14.018], [8.476, 12.172, 0.441], [3.562, 10.662, 2.703], [8.571, 4.966, 13.07], [9.176, 11.966, 7.126], [6.37, 9.031, 4.778], [4.223, 7.205, 12.485], [8.579, 9.845, 12.348], [2.995, 5.311, 0.675], [2.331, 7.345, 1.564], [14.385, 12.733, 4.705], [3.603, 13.387, 0.717], [11.588, 1.371, 11.051]]}}, "notes_on_the_results": {"why_null": "Values of youngs_modulus_gpa, bulk_modulus_gpa and shear_modulus_gpa that aren't known to be sound are left out."}, "run_times": ["melt and quench on a learned NEP in LAMMPS, and an anneal on PET-MAD-S 1.6, of which only 4 hot melts are used here, 6 runs (100 atoms): 869 to 1,574 s each on 4 vCPUs (AMD EPYC).", "r²SCAN+rVV10 dynamics in the DFT code, for one of a quench's four stages, 16 runs (100 atoms): 180 to 268 s each on one H100.", "r²SCAN+rVV10 relaxation, 4 runs (100 atoms): 74 to 189 s each on 8 vCPUs (AMD EPYC).", "r²SCAN optical spectrum and HSE06 levels in the DFT code, 4 runs (100 atoms): 141 to 160 s each on 16 vCPUs (AMD EPYC).", "r²SCAN+rVV10 elastic constants in the DFT code, with the ions' moves proposed by the learned potential PET-MAD-S 1.6, 4 runs (100 atoms): 175 to 257 s each on 16 vCPUs (AMD EPYC, Intel Xeon).", "r²SCAN response to a field in the DFT code, 4 runs (100 atoms): 21 to 22 s each on one H100.", "r²SCAN+rVV10 force constants in the DFT code, along moves proposed by the learned potential PET-MAD-S 1.6, 4 runs (100 atoms): 151 to 212 s each on 16 vCPUs (AMD EPYC)."]}